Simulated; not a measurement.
{"formula": "NbPt9Zn2", "space_group": "P4/mmm", "property": "orbital make-up of the electronic states", "method": {"name": "r²SCAN, with Löwdin's projections of the states", "program": "our DFT code", "known_error": "In our tests on 61 crystals, our DFT code and VASP agreed within 0.05 eV on a centre and 1 point on a share nine times in ten, but another choice of orbitals often changes a share by 10 to 60% of itself, and typically moves a centre by 0.1 eV, or by 0.3 for an early metal's d and 0.7 for a metal's p."}, "notes": ["Our DFT code projects the states on free atoms' orbitals, made orthogonal by Löwdin's method, and our own script averages over energy, so counts and shares are approximate.", "A shell's centre is the mean energy of the middle 80% of its filled states, over all its element's atoms, and its marks are the means around their 10% and 90% points. Its count includes its share of the bonds, so a formally empty shell has one too.", "In our tests against measurement (in arXiv:1505.05245 and arXiv:2007.11150), r²SCAN put the d states of Zn and Cd 1.6 to 3.2 eV too high.", "Energies are from the Fermi level, and states are counted down to −12 eV, or −17 for Nb 4d and Zn 3d. A shell may have gaps between its marks, so its centre is a mean and needn't be a level. Weight in a distant band can pull a mark far out, and the centre too.", "Densities of states are of both spins, and are converged to about 5%, except beside narrow peaks and in dips. Those at the Fermi level are averaged over about 0.1 eV, so beside a steep edge they take in its tail.", "The rest of the states lies in shells that aren't named, such as most elements' outer s, or in no orbital, as between the atoms. Most metals' empty p shells aren't projected on, so their neighbours' counts and shares take in part of that weight.", "These states are calculated without spin–orbit coupling, which would split Pt 5d."], "structure": {"cell": {"a": 3.929, "c": 11.696}, "sites": [["Nb", "1a", 0, 0, 0], ["Pt", "1c", 0.5, 0.5, 0], ["Pt", "2e", 0, 0.5, 0.5], ["Pt", "2h", 0.5, 0.5, 0.3343], ["Pt", "4i", 0, 0.5, 0.1669], ["Zn", "2g", 0, 0, 0.3401]], "relaxed_in": "r²SCAN", "starting_structure": "a calculated one from the Alexandria database"}, "values": {"filled_shells": {"Nb 4d": {"electrons_per_atom": 4.1, "centre_eV": -3.85, "lower_mark_eV": -6.7, "upper_mark_eV": -0.8}, "Pt 5d": {"electrons_per_atom": 9.0, "centre_eV": -3.53, "lower_mark_eV": -6.2, "upper_mark_eV": -1.1}, "Zn 3d": {"electrons_per_atom": 10.0, "centre_eV": -7.04, "lower_mark_eV": -7.4, "upper_mark_eV": -5.7}}, "states_at_the_fermi_level_per_eV_per_atom": 0.66, "mean_states_per_eV_per_atom_in_ranges_from_the_fermi_level": {"−1.5 to 0 eV": 0.86, "−0.3 to 0 eV": 0.71, "0 to 0.3 eV": 0.55, "0 to 1.5 eV": 0.43}, "shares_at_the_fermi_level_percent": {"Pt 5d": 85, "Nb 4d": 4, "the rest": 11}, "states_at_the_fermi_level_per_eV_per_atom_of_its_element": {"Nb 4d": 0.34, "Pt 5d": 0.75, "Zn 3d": 0.01}}, "ground_state": {"method": "r²SCAN", "program": "our DFT code", "energy_above_hull_meV_per_atom": 0, "magnetic_order": "none"}, "notes_on_the_results": {"notes": ["Within 1.5 eV of the Fermi level the density of states, per eV and atom and averaged over about 0.1 eV, is highest (1.35) at the lower end of that range. Within 1.5 eV of the Fermi level it is lowest (0.20) at +0.50 eV."]}, "run_times": {"this_property": ["Our DFT code, r²SCAN single point with density of states (12 atoms, 243 k-points, 1,734-point k-mesh for the density of states): 22 s on 16 vCPUs (AMD EPYC)."]}}